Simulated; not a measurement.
{"series": "dissociative adsorption, as the crystal changes (reaction: Sb(CH₃)₃(g) → Sb(CH₃)₂* + CH₃*; face: (111)A-2×2; cover of the other sites: none; site: two bonded surface atoms)", "what_changes": "the crystal", "about": "These values are gathered from the members' own records, and the series may have further members that aren't given here. A pair of members is compared in the methods that have both. The methods disagree on it if two put it in opposite orders, each by more than any stated margin, and it's otherwise too close to tell if one is within that margin. Signs are counted likewise. A percentage is null where the mean size is within the margin. Agreement between methods doesn't show that they're right.", "quantities": [{"quantity": "the adsorption energy, in eV", "methods_and_checks": ["Plane-wave PAW DFT on slabs in the DFT code, with no zero-point terms. A learned potential proposed the structures, r²SCAN+rVV10 converged them, and any other method is a single point on those. This sort of step missed our check against measurements. Against 3 measured activation energies of hydrides' and HCl's sticking on Si(001) and Ge(001), with zero-point terms added and the lowest of our mechanisms for each, r²SCAN+rVV10 was off by 0.33 eV on average (98% of their mean size), and too low in each. On the same structures the error was 0.26 eV (77%) in HSE06-D3(BJ), 0.21 eV (62%) in rev-vdW-DF2, 0.19 eV (57%) in RPBE. An apparent activation energy of sticking is only a rough measure of the saddle's energy from the gas. RPBE has no dispersion term, so can put a state that dispersion binds, as it does a large adsorbed molecule, far too high. The methods' agreement is therefore also counted without it."], "members": [{"member": "GaAs, at two bonded surface atoms (bare Ga and bare As)", "note": "Its own record lists a doubt. Its reaction energy is for the product in which Sb(CH₃)₂ goes to the As atom and CH₃ to the Ga atom, and its other values are for a path on which Sb(CH₃)₂ goes to the Ga atom and CH₃ to the As atom.", "r²SCAN+rVV10": -0.81, "HSE06-D3(BJ)": -1.07, "rev-vdW-DF2": -0.65, "RPBE": -0.04}, {"member": "InP, at two bonded surface atoms (bare In and bare P)", "note": "Its own record lists a doubt. Its reaction energy is for the product in which Sb(CH₃)₂ goes to the In atom and CH₃ to the P atom, and its other values are for a path on which Sb(CH₃)₂ goes to the P atom and CH₃ to the In atom.", "r²SCAN+rVV10": -0.75, "HSE06-D3(BJ)": -0.96, "rev-vdW-DF2": -0.61, "RPBE": -0.05}], "agreement": {"margin": 0.03, "all methods but RPBE": {"on_each_member's_sign": {"agree": 2, "disagree": 0}, "on_each_pair's_order": {"agree": 1, "disagree": 0}}, "all methods": {"on_each_member's_sign": {"agree": 2, "disagree": 0}, "on_each_pair's_order": {"agree": 0, "disagree": 0, "too_close_to_tell": 1}}, "HSE06-D3(BJ) against r²SCAN+rVV10": {"on_each_member's_sign": {"agree": 2, "disagree": 0}, "on_each_pair's_order": {"agree": 1, "disagree": 0}, "mean_difference": -0.235, "mean_absolute_difference_as_percent_of_the_mean_size": 30.1, "mean_absolute_difference_in_changes_between_members_as_percent_of_their_mean_size": 83.3}, "rev-vdW-DF2 against r²SCAN+rVV10": {"on_each_member's_sign": {"agree": 2, "disagree": 0}, "on_each_pair's_order": {"agree": 1, "disagree": 0}, "mean_difference": 0.15, "mean_absolute_difference_as_percent_of_the_mean_size": 19.2, "mean_absolute_difference_in_changes_between_members_as_percent_of_their_mean_size": 33.3}, "RPBE against r²SCAN+rVV10": {"on_each_member's_sign": {"agree": 2, "disagree": 0}, "on_each_pair's_order": {"agree": 0, "disagree": 0, "too_close_to_tell": 1}, "mean_difference": 0.735, "mean_absolute_difference_as_percent_of_the_mean_size": 94.2, "mean_absolute_difference_in_changes_between_members_as_percent_of_their_mean_size": 116.7}}}, {"quantity": "the reaction energy, in eV", "methods_and_checks": ["Plane-wave PAW DFT on slabs in the DFT code, with no zero-point terms. A learned potential proposed the structures, r²SCAN+rVV10 converged them, and any other method is a single point on those. This sort of step missed our check against measurements. Against 3 measured activation energies of hydrides' and HCl's sticking on Si(001) and Ge(001), with zero-point terms added and the lowest of our mechanisms for each, r²SCAN+rVV10 was off by 0.33 eV on average (98% of their mean size), and too low in each. On the same structures the error was 0.26 eV (77%) in HSE06-D3(BJ), 0.21 eV (62%) in rev-vdW-DF2, 0.19 eV (57%) in RPBE. An apparent activation energy of sticking is only a rough measure of the saddle's energy from the gas. RPBE has no dispersion term, so can put a state that dispersion binds, as it does a large adsorbed molecule, far too high. The methods' agreement is therefore also counted without it."], "members": [{"member": "GaAs, at two bonded surface atoms (bare Ga and bare As)", "note": "Its own record lists a doubt. Its reaction energy is for the product in which Sb(CH₃)₂ goes to the As atom and CH₃ to the Ga atom, and its other values are for a path on which Sb(CH₃)₂ goes to the Ga atom and CH₃ to the As atom.", "r²SCAN+rVV10": -0.45, "HSE06-D3(BJ)": -0.72, "rev-vdW-DF2": -0.25, "RPBE": 0.67}, {"member": "InP, at two bonded surface atoms (bare In and bare P)", "note": "Its own record lists a doubt. Its reaction energy is for the product in which Sb(CH₃)₂ goes to the In atom and CH₃ to the P atom, and its other values are for a path on which Sb(CH₃)₂ goes to the P atom and CH₃ to the In atom.", "r²SCAN+rVV10": -0.72, "HSE06-D3(BJ)": -0.98, "rev-vdW-DF2": -0.56, "RPBE": 0.29}], "agreement": {"margin": 0.03, "all methods but RPBE": {"on_each_member's_sign": {"agree": 2, "disagree": 0}, "on_each_pair's_order": {"agree": 1, "disagree": 0}}, "all methods": {"on_each_member's_sign": {"agree": 0, "disagree": 2}, "on_each_pair's_order": {"agree": 1, "disagree": 0}}, "HSE06-D3(BJ) against r²SCAN+rVV10": {"on_each_member's_sign": {"agree": 2, "disagree": 0}, "on_each_pair's_order": {"agree": 1, "disagree": 0}, "mean_difference": -0.265, "mean_absolute_difference_as_percent_of_the_mean_size": 45.3, "mean_absolute_difference_in_changes_between_members_as_percent_of_their_mean_size": 3.7}, "rev-vdW-DF2 against r²SCAN+rVV10": {"on_each_member's_sign": {"agree": 2, "disagree": 0}, "on_each_pair's_order": {"agree": 1, "disagree": 0}, "mean_difference": 0.18, "mean_absolute_difference_as_percent_of_the_mean_size": 30.8, "mean_absolute_difference_in_changes_between_members_as_percent_of_their_mean_size": 14.8}, "RPBE against r²SCAN+rVV10": {"on_each_member's_sign": {"agree": 0, "disagree": 2}, "on_each_pair's_order": {"agree": 1, "disagree": 0}, "mean_difference": 1.06, "mean_absolute_difference_as_percent_of_the_mean_size": 182.1, "mean_absolute_difference_in_changes_between_members_as_percent_of_their_mean_size": 40.7}}}]}